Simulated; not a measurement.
{"formula": "La8RhIr3Au3", "space_group": "R-3m", "property": "Mössbauer parameters", "of": {"nucleus": "197Au"}, "method": {"name": "r²SCAN", "program": "dft", "known_error": "Those of linear gold(I) were 11 to 38% too small, and those of square-planar gold(III) up to 1.9 mm/s off, most of all where the measured one is near zero."}, "notes": ["Spin–orbit coupling is left out, which can move the gradients at and beside Ir and Au. In our tests it moved some heavy elements' by next to nothing, and Bi's in Bi₂Se₃ by over half.", "The line was fitted to shifts from −1.47 to +2.45 mm/s, so one outside that range may be further off."], "values": {"sites": {"Au": {"isomer_shift_mm_per_s": null, "quadrupole_splitting_mm_per_s": -0.23, "Vzz_1e21_V_per_m2": -2.19, "asymmetry": 0.1, "Vzz_axis": "at 55° to its shortest bond (to La)"}}}, "structure": {"cell": {"a": 8.458, "c": 21.529}, "sites": [["La", "6c", 0, 0, 0.2607], ["La", "18h", 0.165, 0.835, 0.0719], ["Rh", "3a", 0, 0, 0], ["Ir", "9e", 0.5, 0, 0], ["Au", "9d", 0.5, 0, 0.5]], "relaxed_in": "r²SCAN", "starting_structure": "a calculated one from the Alexandria database"}, "ground_state": {"method": "r²SCAN", "program": "dft", "energy_above_hull_meV_per_atom": 34, "magnetic_order": "none"}, "notes_on_the_results": {"notes": ["The parameters are for atoms at rest. Velocities are for the γ ray of 77.3 keV. The splitting has the sign of eQVzz, for the ground level's tabulated quadrupole moment Q of +547 mb (Stone, IAEA, INDC(NDS)-0833, 2021).", "At Au the isomer shift comes out as +8.93 mm/s.", "At Au, a coarser mesh of k-points changes the quadrupole splitting by 0.03 mm/s.", "By Löwdin's projections in the DFT code, Au's d orbitals hold 9.65 electrons, and dxy + dx²−y² − (dxz + dyz)/2 − dz² is −0.01, with z along the axis of Vzz. These counts move charge from anions to cations, so they compare only between sites with like neighbours, and to about 0.03 electron. A positive imbalance makes Vzz more positive, but uneven p orbitals, which aren't counted, often outweigh it.", "The isomer shift is against a source in Pt, from the density at the nucleus by a straight line that is fitted to the measured shifts of 12 sites. It misses those by nearly a fifth of their range, so the shift isn't given as a value."]}, "run_times": {"this_property": ["r²SCAN single point with electric field gradients (15 atoms, 432 k-points): 2.1 min on 4 vCPUs (Intel Xeon).", "r²SCAN single point with electric field gradients on a coarser k-mesh as a check (15 atoms, 6×6×6 k-mesh): 74 s on 4 vCPUs (Intel Xeon).", "r²SCAN single point (15 atoms, 6×6×6 k-mesh): 20 s on 16 vCPUs (AMD EPYC).", "Together these used 19 vCPU-minutes."]}}